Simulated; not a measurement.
{"film": "W", "face": "W(110)", "precursor": "W((CH3)3CN)2(N(CH3)2)2", "co_reactants": ["O2"], "about": "A calculated cycle of thermal atomic layer deposition (ALD), in growth on one face of the film itself, so it says nothing of nucleation on another material. Its values are calculated, and use a measurement only where they say so. The precursor and the process may never have been tried, and volatility wasn't calculated. * marks an adsorbed species, (g) a gas and (s) a solid. Formulas show which atoms are joined, and no multiple bonds.", "caveat": "In rev-vdW-DF2's tests of this slab with Cl, CO and an adatom, a finer k-mesh than the energies' moved an energy of adsorption by up to 0.04 eV (2.1%), a wider cell (where the site was the same) by 0.010 eV (0.5%), and more held layers by 0.02 eV (0.8%), where the percentages are of those energies' mean size.", "series": ["Thermal ALD on W(110) with O2, in which the metal's precursor changes", "Thermal ALD on W(110) from W((CH3)3CN)2(N(CH3)2)2, in which the co-reactant changes", "Thermal ALD from W((CH3)3CN)2(N(CH3)2)2 and O2, in which the film or its face changes"], "conditions": "W((CH3)3CN)2(N(CH3)2)2 at 10 Pa for 2 s, then O2 at 100 Pa for 10 s, each followed by 5 s in vacuum.", "method": {"slab": "The slab was cut from the crystal at rev-vdW-DF2's lattice (a = 3.172 Å), and is 6.7 Å thick, with its lowest 50% of atoms held.", "dft": "Plane-wave PAW DFT in our DFT code. Each adsorbed fragment and each step was calculated alone on a slab about 11 to 14 Å wide. Learned potentials proposed poses and paths, and rev-vdW-DF2 gave the structures and the adsorbates' harmonic vibrations. r²SCAN+rVV10, optB88-vdW and RPBE are single points on those. optB88-vdW is close kin to rev-vdW-DF2, so their agreement shows little. RPBE has no dispersion, and can leave a molecule unbound on those structures, which acts as a false barrier to its landing, so its kinetics means little for bulky precursors.", "network": "The steps were listed by rule: the loss of each ligand, the scissions of small fragments, chosen transfers of H and of ligands, and the ways to volatile products. A step outside that list may be faster. A metal complex or silane that any of our cycles doses is taken only in the pose in which it lands, even where a step makes it on the face. Some have a form that is lower by 0.2 to about 2 eV, so such a step can be far too slow. A larger ligand breaks down only by the one or two routes that a rough search with the learned potential PET-MAD found easiest, and takes H in one order. That choice matters: for one Ru precursor, adding other cycles' carbon fragments cut the growth 7 to 600 times, and the precursor's own deposition thousands of times.", "rates": "Harmonic transition-state theory, on the adsorbates' own modes less a saddle's lowest, with those under 50 cm⁻¹ raised to that, and ideal gases with their full entropy. There's no tunnelling, and equivalent paths count once. Diffusion and a molecule's landing in its adsorbed state are assumed to have no barrier. An atom joins or leaves a solid, with no barrier, as a bare adatom. On a flat face a lone one usually lies well above the solid, so the last ligand may leave more easily at a real step or island. A metal atom can also do so with one of the face's O, as at a kink, and in a further run with one halogen. Either can give etching, which may or may not be real. Where DFT's layers of a compound film's own elements, or of Al or Zn, gather into islands, atoms also pass straight between those and the solids, which can speed etching as well as growth, though a step's values are a lone adatom's. Other atoms first have to leave theirs.", "simulation": "Our own mean-field rate equations, with 15 sites a nm² and nothing fitted to measurements, ran from the clean face for up to 100 cycles. Residues can go on building up for thousands, so even a growth that isn't marked as still changing may later fall, or stop. By-products never return, one with a metal, Si or B but no C or H leaves no faster than its vapour pressure in that functional allows (where it isn't also a reactant, and the calculated solids and 100 Pa of O2 can make it up; RPBE's is often many powers of ten above the others', and can give false etching), and the face keeps its structure. In a cycle, residues stay on top and block the face, and a solid that their chemical potentials favour is only noted. The precursor was also run by itself, on the steps that all its cycles on this face share, and once more with its metal's carbides, nitrides, oxides and phosphides free to grow and one atomic layer of the film within reach. Any carbon of its own can also become graphite, with no barrier, in a third such run, and in no other. In those three its own O, and its N except on a nitride, are crowded as its other fragments are. No other solid has a surface of its own, so the model can miss the growth of an oxide that ends a real window. The cycles ended sooner only where they repeated exactly, or were very slow to integrate. Any others are marked as still changing if their deposit varied by over 5% plus 0.005 atoms a nm² in the last 30, unless they swing. A swing's mean can depend on the time steps. Bare foreign adatoms that are under 1e-20 a site name no solid, unless the face also holds islands of them, or bare carbon chains.", "crowding": "A fragment's binding weakens as in DFT's layers of it, or of one with the same two or more atoms other than H, and steeply beyond the densest, which a small cell can make too sharp for a large ligand. Any other, and NH3, is raised by the layer's spreading pressure times its van der Waals footprint, and if it's volatile by at most its binding. Any attraction in DFT's layers is left out, unless single atoms gather into islands. A gas with a calculated vapour pressure counts as volatile above 1e-4 Pa, a sharp switch that can itself start or stop the growth. Only this cycle's own layers lend their curves, so another cycle on this face may crowd the same fragment differently. A molecule that may lie on top of the layer takes almost no room, so one that evaporates slowly can pile up past a layer. A metal complex's saddle is raised as its reactants are, and any other by the mean of its two sides. There are no hydrogen bonds between unlike species, so NH3 and H2O are hindered too much. In 5678 of our rev-vdW-DF2 calculations of a fragment or a saddle in a layer of another, made after this rule was chosen, the mean rise was 0.52 eV, and 0.80 eV by this rule, whose mean error was 0.50 eV (77% of the rises' mean size). 40% of those layers were of O, CO, Cl or F, and 75% on pure metals. A full layer can jam, since a step's products need their whole size in it, which can give a false lack of growth. Growth can be very sensitive to those sizes: making one residue 7% smaller cut one cycle's a hundredfold, and giving fragments that differ only in H their own sizes, in place of one, moved some onsets by over 200 K, in several functionals alike. The model also assumes that H crowds only H, that bare metal atoms crowd only each other, that a co-reactant's own O, N, halogen, Si, B, Al or Zn species crowd only each other (but for O beside a halide or oxide precursor), and that all the rest crowd each other. In DFT's layers those groups do crowd each other. The assumption stands in for a real layer's defects and for reactions on top of it, so the groups' amounts can add up to more than a real face holds. One further run has a single group. Where a layer was calculated in two cells, and its lone fragment binds more strongly in the wider one than in the narrower, that gain is left out, as is any smaller repulsion."}, "checks_against_measurements": ["This model missed our pass mark against published processes (70% of each outcome right, and temperatures within 50 K, better than guessing their median and 75% in order). So did an earlier version, whose cases guided its changes. It ran at its own doses, on flat faces, and is fitted to no case, but wasn't built blind to any. Growth counted, self-limited or not, at any temperature that the paper tried, unless one foreign solid stayed favoured. The figures are rev-vdW-DF2's. Its new cases are too few for a pass. Of 6 processes that grew the metal, it grew it in 3, but all of those are just old cases with one more dose. In 6 that grew an oxide or a nitride, it grew no metal, but nothing else either. For 7 precursors, its temperatures of decomposition were a mean 219 K from the published ones (42% of the absolute temperature; +162 K with its sign), or 120 K (23%; +40 K) if their carbon can become graphite, against 85 K for guessing their median. Many of the published ones are only upper bounds, and one is disputed. On the old cases, which are no test of the changes, it grew the metal in 19 of the 24 that did (RPBE in 4, and rev-vdW-DF2 in 2 if every adsorbate crowds every other), and wrongly in 3 of the 11 that didn't. It was off by 78 K (16%; +58 K) in 18 lowest reported temperatures of growth, against 47 K for guessing, and by 267 K (50%; +255 K) in 8 of decomposition, or 126 K (24%; +37 K) with graphite, against 86 K. Temperatures outside 50 to 650 °C count as those ends, and without graphite 9 of the 15 precursors didn't decompose below 650 °C. Most of the processes that grew the metal burn the ligands of Ru, Rh or Ir, and none confirms the model's growth from a chloride, or of a silicide or an aluminide.", "The model also missed our pass mark on published processes for Co, Cu, Ni, Pt, W and four nitrides, with no silicide or aluminide among them. They were listed beforehand, but the model was then changed after runs on closely related cycles, and a few weren't calculated. In rev-vdW-DF2 it grew the metal in 13 of 15 that did (7 if every adsorbate crowds every other, and 4 in RPBE), though two of those were only a Cu precursor's own decomposition. The count stayed at 13 until more of nitrogen's steps were added, which made it 14, but that came after these results had been seen, so the gain is no test. It grew the metal in just 2 of 12 more that had been set aside as poorer tests. It grew a conducting nitride in 2 of 10 that did, and only from 450 °C. Of 28 that gave an oxide, another nitride or nothing, it wrongly grew the conductor in 11 (4 with that crowding), and nothing in 14. With O₂ or O₃ as the only co-reactant, all 12 processes of Co, Cu, Ni and W really gave oxides, but it gave the metal in 7. It was off by a mean 122 K (23% of the absolute temperature; +89 K with its sign) in 11 lowest reported temperatures of growth, most of all on the nitrides, against 79 K for guessing their median. In 11 temperatures of decomposition, many only bounds and none on Cu or Ni, it was off by 264 K (51%; +264 K), or 135 K (26%; +84 K) with graphite, against 66 K. Those figures count as 650 °C the 2 that didn't grow below that, and the 7 that didn't decompose (1 with graphite).", "Against the tabulated enthalpies of 26 whole reactions of 12 precursors (halides, carbonyls and RuO₄), for each molecule of precursor, the mean absolute error was 1.57 eV (47% of the mean size) in rev-vdW-DF2, 1.59 (47%) in r²SCAN+rVV10, 1.94 (57%) in optB88-vdW and 1.76 (52%) in RPBE. Every one was too far uphill in every method, so the methods' spread doesn't show this error. VASP repeated three of them in all but RPBE, and was a further 0.05 to 0.36 eV uphill (2% to 13% of the error). In rev-vdW-DF2, 93 differences between them of over 0.3 eV (5.1 on average) were 15% off, and 95% had the right sign. So rev-vdW-DF2 missed our pass mark (0.5 eV and 15%). For 3 that burn two precursors' ligands, the mean absolute error was 5.53 eV (8.9% of the mean size) in rev-vdW-DF2, 4.46 (7.1%) in r²SCAN+rVV10, 5.67 (9.1%) in optB88-vdW and 4.88 (7.8%) in RPBE. So rev-vdW-DF2 missed our pass mark (the same).", "Against 15 barriers of small molecules on Ru, Rh, Ir and NiAl, derived from measurements (three are those of functionals that match molecular beams, one of them RPBE), the mean absolute error was 0.41 eV (46% of the mean size) in rev-vdW-DF2, 0.50 (55%) in r²SCAN+rVV10, 0.35 (39%) in optB88-vdW and 0.16 (18%) in RPBE. On average rev-vdW-DF2 put the 7 from the gas 0.56 eV (77%) too low, the 5 splittings on the surface 0.29 eV (31%) too low and the 3 recombinations 0.28 eV (22%) too high. In rev-vdW-DF2, 29 differences between them of over 0.2 eV (0.87 on average) were 58% off, and 86% had the right sign. So rev-vdW-DF2 missed our pass mark (0.2 eV and 25%, with differences under 50% off and 85% right in sign). RPBE met it. Trends between faces are barely tested. No measured case had a halogen, a precursor or a large ligand, or was on Mo or a silicide.", "Against 9 binding energies of H, O and small molecules on Ru, Rh and Ir, derived from measurements, the mean absolute error was 0.33 eV (29% of the mean size) in rev-vdW-DF2, 0.49 (43%) in r²SCAN+rVV10, 0.33 (29%) in optB88-vdW and 0.29 (25%) in RPBE. In rev-vdW-DF2, all of them were too strong. RPBE's error is mostly that of NH₃ and two alkanes, which it binds too weakly or not at all. In rev-vdW-DF2, 7 differences between them of over 0.2 eV (0.61 on average) were 25% off, and 100% had the right sign. So rev-vdW-DF2 missed our pass mark (0.2 eV and 25%, with differences under 50% off and 85% right in sign). Trends between faces are barely tested. No measured case had a halogen, a precursor or a large ligand, or was on Mo or a compound."], "this_network": {"fragments": 100, "steps": {"with a saddle": 186, "with no saddle on their lowest proposed path": 3, "with an estimated top": 2}, "layers": 18}, "how_steps_are_given": "Each functional's list is the reaction energy and the barrier (electronic, in eV), and log10 of the rate constant per second at 200, 300 and 400 °C. All are for the bare face, and count from reactants that lie apart, so crowding changes them. A rate is the constant times each reactant's coverage, and a landing's is for one site at its dose's pressure. The bonds and the prefactor are rev-vdW-DF2's, and the prefactor goes with the electronic barrier at 300 °C. The lists of fastest steps rank only scissions, chosen transfers and desorption, and not additions or most other reverse steps, which may be faster.", "cycle": {"simulation": "rev-vdW-DF2's at 475 °C", "outcome": "self-limited growth", "its last cycle's balance for each W atom, to two figures, without traces but with side reactions, which an endless supply of gas can make huge": "W((CH3)3CN)2(N(CH3)2)2(g) + 10 O2(g) → W(s) + 8.4 CO2(g) + 3.5 CO(g) + 15 H2(g) + 2 N2(g)", "route": "One closed route along that cycle's net flows, for one unit of W. Others run beside it, so its net reaction needn't be the balance.", "net": {"reaction": "W((CH3)3CN)2(N(CH3)2)2(g) + 6 O2(g) → W(s) + 12 CO(g) + 15 H2(g) + 2 N2(g)", "electronic energy, and free energy at 200, 300 and 400 °C with each gas at 1 bar, in eV": {"rev-vdW-DF2": [-2.82, -20.84, -23.84, -26.86], "r²SCAN+rVV10": [-0.59, -18.61, -21.61, -24.64], "optB88-vdW": [-3.63, -21.65, -24.65, -27.68], "RPBE": [-5.1, -23.12, -26.12, -29.14]}, "agreement": "The functionals agree on the sign at 300 °C, where they differ by up to 4.51 eV, or 19% of its mean size.", "by_other_methods": {"about": "Enthalpy at 298 K, partly from measurement. The gases and the solid's free atoms are in each method, in Gaussians, with rev-vdW-DF2's vibrations. The atoms condense by their elements' measured enthalpies of sublimation (CRC Handbook, 2000), and a compound forms from its elements in rev-vdW-DF2. It has no spin–orbit coupling, whose lowering of a heavy atom would put deposition further downhill. No rate or simulation uses it. Against the tabulated enthalpies of 12 reductions of gaseous halides and oxides by H₂, the mean absolute error was 0.46 eV (20% of the mean size) in ωB97M-V, 0.55 (23%) in ωB97M(2) and 0.35 (15%) in CCSD(T). So ωB97M-V missed our pass mark (0.5 eV and 15%). On the 26 reactions by which the slabs' methods were checked, the mean absolute error was 0.72 eV (21% of the mean size) in ωB97M-V, 0.85 (25%) in ωB97M(2) and 0.32 (9.4%) in CCSD(T). On the 3 that burn ligands, the mean absolute error was 1.68 eV (2.7% of the mean size) in ωB97M-V, 1.68 (2.7%) in ωB97M(2) and 0.32 (2.1%) in CCSD(T) (on the 1 that gave a value). No scored case had Rh or Ir.", "enthalpy_at_25_°C_eV": {"ωB97M-V": -11.04, "ωB97M(2)": -10.53}}}, "doses": [{"dose": "W((CH3)3CN)2(N(CH3)2)2", "sum": "W((CH3)3CN)2(N(CH3)2)2(g) + 12 O* → W(s) + 12 CO(g) + 15 H2(g) + 2 N2(g)", "steps": [{"step": "W((CH3)3CN)2(N(CH3)2)2(g) → W((CH3)3CN)2(N(CH3)2)2*", "rev-vdW-DF2": [-4.58, 0.0, 3.6, 3.6, 3.5], "r²SCAN+rVV10": [-5.2, 0.0, 3.6, 3.6, 3.5], "optB88-vdW": [-4.61, 0.0, 3.6, 3.6, 3.5], "RPBE": [-0.61, 0.0, -0.2, -1.4, -2.1]}, {"step": "W((CH3)3CN)2(N(CH3)2)2* → W((CH3)3CN)2(N(CH3)2)* + N(CH3)2*", "rev-vdW-DF2": [-0.97, 0.19, 12.0, 12.3, 12.5], "r²SCAN+rVV10": [-1.11, 0.18, 12.1, 12.4, 12.6], "optB88-vdW": [-0.86, 0.2, 11.9, 12.2, 12.5], "RPBE": [-1.41, 0.0, 13.0, 13.1, 13.1], "bonds_at_the_saddle": "W–N 3.57 Å", "log10_prefactor": 14.0}, {"step": "W((CH3)3CN)2(N(CH3)2)* → W((CH3)3CN)2* + N(CH3)2*", "rev-vdW-DF2": [-0.44, 0.96, 2.8, 4.5, 5.7], "r²SCAN+rVV10": [-0.4, 1.01, 2.3, 4.1, 5.3], "optB88-vdW": [-0.46, 1.0, 2.4, 4.1, 5.4], "RPBE": [-0.55, 1.39, -1.8, 0.7, 2.5], "bonds_at_the_saddle": "W–N 2.59 Å", "log10_prefactor": 12.9}, {"step": "W((CH3)3CN)2* → W(CH3C(CH2)(CH3)N)((CH3)3CN)* + H*", "rev-vdW-DF2": [-0.76, 0.68, 6.2, 7.1, 7.8], "r²SCAN+rVV10": [-1.08, 0.5, 8.2, 8.8, 9.2], "optB88-vdW": [-0.46, 0.98, 3.1, 4.5, 5.6], "RPBE": [0.06, 1.5, -2.4, 0.0, 1.7], "bonds_at_the_saddle": "C–H 1.41 Å", "log10_prefactor": 13.2}, {"step": "W(CH3C(CH2)(CH3)N)((CH3)3CN)* → W((CH3)3CN)* + CH3C(CH2)(CH3)N*", "rev-vdW-DF2": [-0.15, 0.86, 5.2, 6.9, 8.0], "r²SCAN+rVV10": [-0.23, 1.01, 3.6, 5.5, 6.9], "optB88-vdW": [-0.17, 0.74, 6.5, 7.9, 8.9], "RPBE": [-0.37, 0.4, 10.2, 10.9, 11.5], "bonds_at_the_saddle": "W–C 3.19 Å", "log10_prefactor": 14.5}, {"step": "W((CH3)3CN)* → W(CH3C(CH2)(CH3)N)* + H*", "rev-vdW-DF2": [-0.2, 0.68, 6.5, 7.6, 8.3], "r²SCAN+rVV10": [-0.3, 0.7, 6.3, 7.4, 8.2], "optB88-vdW": [-0.15, 0.75, 5.8, 7.0, 7.8], "RPBE": [-0.17, 0.72, 6.1, 7.2, 8.0], "bonds_at_the_saddle": "C–H 1.49 Å", "log10_prefactor": 13.5}, {"step": "W(CH3C(CH2)(CH3)N)* → W* + CH3C(CH2)(CH3)N*", "rev-vdW-DF2": [-0.29, 0.15, 11.0, 11.3, 11.5], "r²SCAN+rVV10": [-0.36, 0.14, 11.1, 11.4, 11.6], "optB88-vdW": [-0.22, 0.16, 10.8, 11.1, 11.4], "RPBE": [-0.25, 0.21, 10.4, 10.8, 11.0], "bonds_at_the_saddle": "W–C 2.58 Å", "log10_prefactor": 12.6}, {"step": "CH3C(CH2)(CH3)N* → CH3C(CH3)N* + CH2*", "times": "2", "rev-vdW-DF2": [-0.38, 0.55, 8.2, 9.2, 9.8], "r²SCAN+rVV10": [-0.45, 0.53, 8.4, 9.3, 9.9], "optB88-vdW": [-0.34, 0.59, 7.8, 8.8, 9.5], "RPBE": [-0.37, 0.59, 7.7, 8.7, 9.5], "bonds_at_the_saddle": "C–C 2.09 Å", "log10_prefactor": 14.0}, {"step": "CH3C(CH3)N* → CH3C(CH2)N* + H*", "times": "2", "rev-vdW-DF2": [-0.7, 0.57, 8.0, 8.9, 9.5], "r²SCAN+rVV10": [-0.9, 0.59, 7.8, 8.7, 9.3], "optB88-vdW": [-0.58, 0.65, 7.2, 8.2, 8.9], "RPBE": [-0.59, 0.64, 7.3, 8.3, 9.0], "bonds_at_the_saddle": "C–H 1.54 Å", "log10_prefactor": 13.9}, {"step": "CH3C(CH2)N* → CH3C(CH)N* + H*", "times": "2", "rev-vdW-DF2": [-0.54, 0.35, 10.4, 10.9, 11.2], "r²SCAN+rVV10": [-0.64, 0.35, 10.4, 10.9, 11.3], "optB88-vdW": [-0.54, 0.39, 10.0, 10.6, 11.0], "RPBE": [-0.55, 0.37, 10.2, 10.7, 11.1], "bonds_at_the_saddle": "C–H 1.53 Å", "log10_prefactor": 14.0}, {"step": "CH3C(CH)N* → CH3CN* + CH*", "times": "2", "rev-vdW-DF2": [-0.93, 0.64, 7.1, 8.2, 8.9], "r²SCAN+rVV10": [-1.23, 0.55, 8.1, 9.0, 9.6], "optB88-vdW": [-0.84, 0.73, 6.1, 7.3, 8.2], "RPBE": [-0.96, 0.71, 6.3, 7.6, 8.4], "bonds_at_the_saddle": "C–C 1.91 Å", "log10_prefactor": 13.8}, {"step": "N(CH3)2* → CH3NCH2* + H*", "times": "2", "rev-vdW-DF2": [-0.93, 0.49, 8.7, 9.4, 9.9], "r²SCAN+rVV10": [-1.16, 0.49, 8.6, 9.3, 9.8], "optB88-vdW": [-0.8, 0.57, 7.8, 8.7, 9.3], "RPBE": [-0.86, 0.54, 8.1, 8.9, 9.5], "bonds_at_the_saddle": "C–H 1.47 Å", "log10_prefactor": 13.7}, {"step": "CH3NCH2* → CH3NCH* + H*", "times": "2", "rev-vdW-DF2": [-0.7, 0.27, 11.2, 11.6, 11.9], "r²SCAN+rVV10": [-0.89, 0.28, 11.1, 11.5, 11.8], "optB88-vdW": [-0.64, 0.3, 11.0, 11.4, 11.7], "RPBE": [-0.67, 0.29, 11.0, 11.4, 11.7], "bonds_at_the_saddle": "C–H 1.63 Å", "log10_prefactor": 14.0}, {"step": "CH3NCH* → CH3N* + CH*", "times": "2", "rev-vdW-DF2": [-1.26, 0.59, 7.2, 8.2, 8.9], "r²SCAN+rVV10": [-1.36, 0.69, 6.2, 7.4, 8.2], "optB88-vdW": [-1.29, 0.53, 7.8, 8.7, 9.4], "RPBE": [-1.3, 0.57, 7.4, 8.4, 9.1], "bonds_at_the_saddle": "C–N 2.00 Å", "log10_prefactor": 13.4}, {"step": "CH3CN* → CH2CN* + H*", "times": "2", "rev-vdW-DF2": [0.31, 0.92, 4.6, 6.1, 7.1], "r²SCAN+rVV10": [0.25, 0.96, 4.1, 5.7, 6.8], "optB88-vdW": [0.38, 1.0, 3.7, 5.4, 6.5], "RPBE": [0.41, 1.05, 3.2, 4.9, 6.1], "bonds_at_the_saddle": "C–H 1.59 Å", "log10_prefactor": 14.1}, {"step": "CH2CN* → CHCN* + H*", "times": "2", "rev-vdW-DF2": [-0.27, 0.78, 6.0, 7.2, 8.1], "r²SCAN+rVV10": [-0.45, 0.71, 6.8, 7.9, 8.6], "optB88-vdW": [-0.16, 0.89, 4.8, 6.2, 7.2], "RPBE": [-0.13, 0.92, 4.5, 6.0, 7.0], "bonds_at_the_saddle": "C–H 1.43 Å", "log10_prefactor": 14.1}, {"step": "CHCN* → CN* + CH*", "times": "2", "rev-vdW-DF2": [-1.27, 0.35, 9.8, 10.4, 10.8], "r²SCAN+rVV10": [-1.48, 0.36, 9.7, 10.3, 10.8], "optB88-vdW": [-1.31, 0.33, 10.0, 10.6, 11.0], "RPBE": [-1.34, 0.35, 9.8, 10.4, 10.8], "bonds_at_the_saddle": "C–C 1.94 Å", "log10_prefactor": 13.5}, {"step": "CH3N* → CH2N* + H*", "times": "2", "rev-vdW-DF2": [-0.19, 0.52, 8.1, 8.8, 9.3], "r²SCAN+rVV10": [-0.3, 0.49, 8.4, 9.1, 9.6], "optB88-vdW": [-0.13, 0.6, 7.2, 8.1, 8.7], "RPBE": [-0.11, 0.62, 7.0, 7.9, 8.6], "bonds_at_the_saddle": "C–H 1.56 Å", "log10_prefactor": 13.4}, {"step": "CH2N* → HCN* + H*", "times": "2", "rev-vdW-DF2": [-0.84, 0.38, 10.5, 10.9, 11.3], "r²SCAN+rVV10": [-1.12, 0.27, 11.6, 11.9, 12.1], "optB88-vdW": [-0.72, 0.49, 9.3, 10.0, 10.5], "RPBE": [-0.79, 0.45, 9.7, 10.3, 10.7], "bonds_at_the_saddle": "C–H 1.45 Å", "log10_prefactor": 14.3}, {"step": "HCN* → CN* + H*", "times": "2", "rev-vdW-DF2": [-0.06, 1.19, 2.1, 4.1, 5.5], "r²SCAN+rVV10": [-0.16, 1.24, 1.5, 3.6, 5.1], "optB88-vdW": [-0.03, 1.22, 1.8, 3.8, 5.3], "RPBE": [-0.04, 1.24, 1.5, 3.6, 5.1], "bonds_at_the_saddle": "C–H 1.61 Å", "log10_prefactor": 14.5}, {"step": "CN* → C* + N*", "times": "4", "rev-vdW-DF2": [-0.63, 1.5, -2.3, 0.4, 2.3], "r²SCAN+rVV10": [-0.75, 1.57, -3.1, -0.3, 1.8], "optB88-vdW": [-0.63, 1.48, -2.1, 0.6, 2.5], "RPBE": [-0.54, 1.49, -2.2, 0.5, 2.4], "bonds_at_the_saddle": "C–N 1.85 Å", "log10_prefactor": 13.6}, {"step": "CH2* → CH* + H*", "times": "2", "rev-vdW-DF2": [-0.88, 0.18, 11.9, 12.1, 12.2], "r²SCAN+rVV10": [-1.08, 0.09, 12.8, 12.9, 12.9], "optB88-vdW": [-0.86, 0.22, 11.4, 11.7, 11.9], "RPBE": [-0.92, 0.15, 12.2, 12.3, 12.5], "bonds_at_the_saddle": "C–H 1.46 Å", "log10_prefactor": 13.7}, {"step": "CH* → C* + H*", "times": "8", "rev-vdW-DF2": [0.11, 1.28, 0.6, 2.8, 4.4], "r²SCAN+rVV10": [0.01, 1.27, 0.7, 2.9, 4.4], "optB88-vdW": [0.17, 1.33, 0.1, 2.3, 4.0], "RPBE": [0.25, 1.32, 0.2, 2.5, 4.1], "bonds_at_the_saddle": "C–H 1.58 Å", "log10_prefactor": 14.1}, {"step": "C* + O* → CO*", "times": "12", "rev-vdW-DF2": [1.85, 2.49, -13.0, -8.4, -5.2], "r²SCAN+rVV10": [2.06, 2.76, -15.9, -10.8, -7.2], "optB88-vdW": [1.81, 2.45, -12.6, -8.0, -4.9], "RPBE": [1.53, 2.36, -11.6, -7.2, -4.2], "bonds_at_the_saddle": "C–O 1.88 Å", "log10_prefactor": 13.5}, {"step": "CO* → CO(g)", "times": "12", "rev-vdW-DF2": [2.05, 2.05, -5.1, -1.4, 1.2], "r²SCAN+rVV10": [2.33, 2.33, -8.1, -3.9, -1.0], "optB88-vdW": [1.95, 1.95, -4.0, -0.5, 1.9], "RPBE": [1.52, 1.52, 0.5, 3.2, 5.1], "log10_prefactor": 16.6}, {"step": "2 H* → H2*", "times": "15", "rev-vdW-DF2": [1.03, 1.07, 2.5, 4.6, 6.0], "r²SCAN+rVV10": [1.21, 1.23, 0.6, 3.0, 4.8], "optB88-vdW": [1.0, 1.05, 2.8, 4.7, 6.1], "RPBE": [1.01, 1.06, 2.7, 4.7, 6.1], "bonds_at_the_saddle": "H–H 1.05 Å", "log10_prefactor": 14.0}, {"step": "H2* → H2(g)", "times": "15", "rev-vdW-DF2": [0.43, 0.43, 10.3, 11.0, 11.5], "r²SCAN+rVV10": [0.58, 0.58, 8.8, 9.7, 10.4], "optB88-vdW": [0.37, 0.37, 11.0, 11.5, 11.9], "RPBE": [0.25, 0.25, 12.2, 12.6, 12.8], "log10_prefactor": 14.8}, {"step": "2 N* → N2*", "times": "2", "rev-vdW-DF2": [2.17, 2.52, -13.3, -8.6, -5.3], "r²SCAN+rVV10": [2.31, 2.74, -15.6, -10.6, -7.0], "optB88-vdW": [2.24, 2.54, -13.4, -8.8, -5.5], "RPBE": [2.15, 2.49, -12.9, -8.3, -5.1], "bonds_at_the_saddle": "N–N 1.79 Å", "log10_prefactor": 13.5}, {"step": "N2* → N2(g)", "times": "2", "rev-vdW-DF2": [1.7, 1.7, -1.6, 1.5, 3.6], "r²SCAN+rVV10": [2.02, 2.02, -5.1, -1.4, 1.2], "optB88-vdW": [1.55, 1.55, 0.0, 2.8, 4.8], "RPBE": [0.9, 0.9, 6.9, 8.5, 9.7], "log10_prefactor": 16.4}, {"step": "W* → W(s)", "reaction_energy_eV": {"rev-vdW-DF2": -1.3, "r²SCAN+rVV10": -1.36, "optB88-vdW": -1.22, "RPBE": -1.2}}]}, {"dose": "O2", "sum": "6 O2(g) → 12 O*", "steps": [{"step": "O2(g) → O2*", "times": "6", "rev-vdW-DF2": [-1.62, 0.0, 5.2, 5.1, 5.1], "r²SCAN+rVV10": [-1.41, 0.0, 5.2, 5.1, 5.1], "optB88-vdW": [-1.65, 0.0, 5.2, 5.1, 5.1], "RPBE": [-1.17, 0.0, 5.2, 5.1, 5.1]}, {"step": "O2* → 2 O*, with no saddle by assumption", "times": "6", "note": "Many starts of O2* fell apart as they relaxed on the learned potential PET-MAD, so the simulation lets it split and rejoin with no saddle, beside any path that has one. DFT didn't test that.", "reaction_energy_eV": {"rev-vdW-DF2": -6.97, "r²SCAN+rVV10": -7.58, "optB88-vdW": -6.98, "RPBE": -6.43}}]}]}, "competing_reactions": {"fastest_steps_of_each_reactant_and_ligand": {"W((CH3)3CN)2(N(CH3)2)2*": [{"step": "W((CH3)3CN)2(N(CH3)2)2* → W((CH3)3CN)2(N(CH3)2)* + N(CH3)2*", "values": "as above"}, {"step": "W((CH3)3CN)2(N(CH3)2)2* → W(CH3C(CH2)(CH3)N)((CH3)3CN)(N(CH3)2)2* + H*", "rev-vdW-DF2": [-0.68, 0.55, 8.5, 9.3, 9.8], "r²SCAN+rVV10": [-0.81, 0.58, 8.1, 9.0, 9.6], "optB88-vdW": [-0.56, 0.64, 7.5, 8.5, 9.2], "RPBE": [-0.55, 0.68, 7.1, 8.2, 8.9], "bonds_at_the_saddle": "C–H 1.51 Å", "log10_prefactor": 14.1}, {"step": "W((CH3)3CN)2(N(CH3)2)2* → W((CH3)3CN)2(CH3NCH2)(N(CH3)2)* + H*", "rev-vdW-DF2": [-1.07, 0.54, 8.3, 9.1, 9.7], "r²SCAN+rVV10": [-1.29, 0.51, 8.5, 9.3, 9.8], "optB88-vdW": [-0.92, 0.7, 6.6, 7.7, 8.5], "RPBE": [-1.03, 0.88, 4.7, 6.1, 7.1], "bonds_at_the_saddle": "C–H 1.54 Å", "log10_prefactor": 13.8}, {"step": "W((CH3)3CN)2(N(CH3)2)2* → W((CH3)3CN)2(N(CH3)2)2(g)", "rev-vdW-DF2": [4.58, 4.58, -25.4, -16.9, -10.9], "r²SCAN+rVV10": [5.2, 5.2, -32.0, -22.3, -15.5], "optB88-vdW": [4.61, 4.61, -25.8, -17.2, -11.1], "RPBE": [0.61, 0.61, 13.0, 13.1, 13.1], "log10_prefactor": 23.4}], "O2*": [{"step": "O2* → 2 O*, with no saddle by assumption", "values": "as above"}, {"step": "O2* → 2 O*", "rev-vdW-DF2": [-6.97, 0.11, 11.4, 11.6, 11.7], "r²SCAN+rVV10": [-7.58, 0.09, 11.6, 11.8, 11.9], "optB88-vdW": [-6.98, 0.1, 11.5, 11.6, 11.8], "RPBE": [-6.43, 0.18, 10.6, 10.9, 11.2], "bonds_at_the_saddle": "O–O 1.30 Å", "log10_prefactor": 12.5}, {"step": "O2* → O2(g)", "rev-vdW-DF2": [1.62, 1.62, -0.9, 2.0, 4.0], "r²SCAN+rVV10": [1.41, 1.41, 1.3, 3.8, 5.5], "optB88-vdW": [1.65, 1.65, -1.2, 1.7, 3.7], "RPBE": [1.17, 1.17, 3.9, 5.9, 7.3], "log10_prefactor": 16.2}], "(CH3)3CN*": [{"step": "(CH3)3CN* → CH3C(CH2)(CH3)N* + H*", "rev-vdW-DF2": [-0.32, 0.85, 5.2, 6.5, 7.4], "r²SCAN+rVV10": [-0.48, 0.87, 5.0, 6.4, 7.3], "optB88-vdW": [-0.18, 0.95, 4.1, 5.6, 6.7], "RPBE": [-0.12, 0.98, 3.8, 5.3, 6.4], "bonds_at_the_saddle": "C–H 1.56 Å", "log10_prefactor": 14.0}, {"step": "(CH3)3CN* + O* → CH3C(CH2)(CH3)N* + OH*", "rev-vdW-DF2": [0.97, 1.61, -3.7, -0.9, 1.0], "r²SCAN+rVV10": [0.93, 1.66, -4.2, -1.4, 0.6], "optB88-vdW": [1.09, 1.7, -4.7, -1.7, 0.3], "RPBE": [1.17, 1.8, -5.7, -2.6, -0.4], "bonds_at_the_saddle": "C–H 1.56 Å, H–O 1.13 Å", "log10_prefactor": 13.2}], "N(CH3)2*": [{"step": "N(CH3)2* → CH3NCH2* + H*", "values": "as above"}]}, "the_precursor_alone": {"about": "One dose and purge of the precursor on the clean face at 400 °C, in rev-vdW-DF2's simulation.", "gases_given_off_less_taken_up_per_nm2": {"H2(g)": 11, "W((CH3)3CN)2(N(CH3)2)2(g)": -0.76, "N2(g)": 0.04, "CH3C(CH2)CH3(g)": 0.0084}, "left_on_each_nm2": {"C2*": 4.5, "N*": 2.9, "C*": 0.061}, "one_of_its_routes": "W((CH3)3CN)2(N(CH3)2)2(g) → W(s) + 15 H2(g) + 6 C2* + 4 N*", "steps": [{"step": "W((CH3)3CN)2(N(CH3)2)2(g) → W((CH3)3CN)2(N(CH3)2)2*", "values": "as above"}, {"step": "W((CH3)3CN)2(N(CH3)2)2* → W((CH3)3CN)2(N(CH3)2)* + N(CH3)2*", "values": "as above"}, {"step": "W((CH3)3CN)2(N(CH3)2)* → W((CH3)3CN)2* + N(CH3)2*", "values": "as above"}, {"step": "W((CH3)3CN)2* → W(CH3C(CH2)(CH3)N)((CH3)3CN)* + H*", "values": "as above"}, {"step": "W(CH3C(CH2)(CH3)N)((CH3)3CN)* → W((CH3)3CN)* + CH3C(CH2)(CH3)N*", "values": "as above"}, {"step": "W((CH3)3CN)* → W(CH3C(CH2)(CH3)N)* + H*", "values": "as above"}, {"step": "W(CH3C(CH2)(CH3)N)* → W* + CH3C(CH2)(CH3)N*", "values": "as above"}, {"step": "CH3C(CH2)(CH3)N* → CH3C(CH3)N* + CH2*", "times": "2", "values": "as above"}, {"step": "CH3C(CH3)N* → CH3C(CH2)N* + H*", "times": "2", "values": "as above"}, {"step": "CH3C(CH2)N* → CH3C(CH)N* + H*", "times": "2", "values": "as above"}, {"step": "CH3C(CH)N* → CH3CN* + CH*", "times": "2", "values": "as above"}, {"step": "N(CH3)2* → CH3NCH2* + H*", "times": "2", "values": "as above"}, {"step": "CH3NCH2* → CH3NCH* + H*", "times": "2", "values": "as above"}, {"step": "CH3NCH* → CH3N* + CH*", "times": "2", "values": "as above"}, {"step": "CH3CN* → CH2CN* + H*", "times": "2", "values": "as above"}, {"step": "CH2CN* → CHCN* + H*", "times": "2", "values": "as above"}, {"step": "CHCN* → CN* + CH*", "times": "2", "values": "as above"}, {"step": "CH3N* → CH2N* + H*", "times": "2", "values": "as above"}, {"step": "CH2N* → HCN* + H*", "times": "2", "values": "as above"}, {"step": "HCN* → CH* + N*", "times": "2", "rev-vdW-DF2": [-0.8, 0.97, 3.3, 5.0, 6.3], "r²SCAN+rVV10": [-0.92, 1.04, 2.6, 4.5, 5.8], "optB88-vdW": [-0.84, 0.92, 3.9, 5.5, 6.7], "RPBE": [-0.83, 0.98, 3.2, 5.0, 6.2], "bonds_at_the_saddle": "C–N 2.00 Å", "log10_prefactor": 13.6}, {"step": "CN* → C* + N*", "times": "2", "values": "as above"}, {"step": "CH2* → CH* + H*", "times": "2", "values": "as above"}, {"step": "CH* → C* + H*", "times": "10", "values": "as above"}, {"step": "2 C* → C2*", "times": "6", "rev-vdW-DF2": [-0.17, 1.71, -4.8, -1.7, 0.5], "r²SCAN+rVV10": [-0.07, 1.87, -6.5, -3.1, -0.7], "optB88-vdW": [-0.24, 1.65, -4.1, -1.1, 1.0], "RPBE": [-0.37, 1.5, -2.5, 0.2, 2.2], "bonds_at_the_saddle": "C–C 2.04 Å", "log10_prefactor": 13.4}, {"step": "2 H* → H2*", "times": "15", "values": "as above"}, {"step": "H2* → H2(g)", "times": "15", "values": "as above"}, {"step": "W* → W(s)", "values": "as above"}]}, "by_thermodynamics": {"about": "Each reactant's most favourable overall reaction by itself or with the film, whatever its rate, among the calculated solids and this network's gases, by rev-vdW-DF2's free energy at 300 °C.", "W((CH3)3CN)2(N(CH3)2)2": {"reaction": "19 W(s) + W((CH3)3CN)2(N(CH3)2)2(g) → 4 W2N(s) + 12 WC(s) + 15 H2(g)", "electronic energy, and free energy at 200, 300 and 400 °C with each gas at 1 bar, in eV": {"rev-vdW-DF2": [-3.32, -14.01, -15.5, -17.01], "r²SCAN+rVV10": [-1.7, -12.39, -13.88, -15.39], "optB88-vdW": [-2.78, -13.46, -14.96, -16.47], "RPBE": [2.72, -7.97, -9.46, -10.97]}, "agreement": "The functionals agree on the sign at 300 °C, where they differ by up to 6.04 eV, or 45% of its mean size."}, "O2": {"reaction": "0.7234 W(s) + O2(g) → 0.04255 W17O47(s)", "electronic energy, and free energy at 200, 300 and 400 °C with each gas at 1 bar, in eV": {"rev-vdW-DF2": [-6.19, -5.28, -5.1, -4.92], "r²SCAN+rVV10": [-6.32, -5.42, -5.24, -5.06], "optB88-vdW": [-6.47, -5.56, -5.38, -5.2], "RPBE": [-5.42, -4.51, -4.33, -4.15]}, "agreement": "The functionals agree on the sign at 300 °C, where they differ by up to 1.05 eV, or 21% of its mean size."}}, "decomposition_in_the_gas": {"method": "Single points in Gaussian bases in our DFT code, on PBE0-D3(BJ) structures, for the single steps that a search with the learned potential OrbMol-v2 found likeliest. Saddles have transition-state theory's rates, and bonds that break without one a ceiling, from rejoining at every collision. The rates are for 10 Pa of the vapour in 100 Pa of N2, and are forward ones alone, so less is lost where the products rejoin. Surfaces, chains and routes of several steps aren't counted, and can be far faster. Against 5 measured rates of silanes' and aluminium alkyls' eliminations at high pressure, the rates were off by a mean factor of 18.1 in ωB97M-V, 19.8 in PBE0-D3(BJ) and 86.0 in r²SCAN-D4. As free-energy barriers, in ωB97M-V, 8 differences between them of over 0.2 eV (0.68 on average) were 29% off, and 100% had the right sign. So ωB97M-V missed our pass mark (tenfold, with differences under 50% off and 85% right in sign). No transition metal's rate was checked, nor the slowing at low pressure. These rates aren't in the simulation.", "W((CH3)3CN)2(N(CH3)2)2": {"fastest_at_400_°C": "W((CH3)3CN)2(N(CH3)2)2 → W((CH3)3CN)2(CH3NCH2) + HN(CH3)2", "log10 of the calculated channels' forward rate per second at 200, 300 and 400 °C": {"ωB97M-V": [-10.3, -5.3, -1.9], "PBE0-D3(BJ)": [-10.3, -5.1, -1.4], "r²SCAN-D4": [-8.5, -3.5, -0.1], "ωB97M(2)": [-10.2, -5.3, -1.8]}}, "O2": {"fastest_at_400_°C": "O2 → 2 O", "log10 of a ceiling on the calculated channels' forward rate per second at 200, 300 and 400 °C": {"ωB97M-V": [-48.3, -38.7, -32.0], "PBE0-D3(BJ)": [-49.1, -39.4, -32.5], "r²SCAN-D4": [-51.4, -41.2, -34.1], "ωB97M(2)": [-47.9, -38.4, -31.7], "CCSD(T)": [-45.8, -36.6, -30.2]}}}}, "simulated_growth": {"about": "Simulated every 25 °C. Growth is the metal's atoms a nm² in the last cycle, and counts from 0.15. It's unlimited, as in chemical vapour deposition, if it's over 30 or if a dose of the precursor by itself still deposits over a quarter as much after 200 to 1,900 s of it, on the shared steps, which lack any traps or routes that this cycle's add. That deposit may then still be changing, by tenfold or more. What one reactant deposits otherwise is named at about that share, and etching is a net loss of the metal. Such rates assume an endless supply of gas. Self-limited growth needn't be saturated, since the cycle may clear the residues that stop a reactant by itself. A window is where growth is self-limited, the metal's share of the deposit is within 9 at.% of the film's, the precursor doesn't go on depositing with its residues, and no foreign solid is named. One is named only if it's favoured at the end of every dose (in unlimited growth, of the precursor's), among the elements and the incomplete set of compounds, nearly all binary, that were calculated. The face also has to hold over one atom a nm² of each of its foreign elements, even if only in whole ligands, so a solid may be favoured within a window too. Of several, the one that gains most for each of its atoms is named, though another may be more stable. All four functionals put every checked deposition from a halide, a carbonyl or RuO4 too far uphill, by about half of its enthalpy's mean size, so a lack of growth, or etching, may be false even where they agree.", "doubt": "With O2 or O3 alone, all 12 checked published processes of Co, Cu, Ni and W gave oxides, which can't grow in these cycles, so the growth of metallic W is probably false. The precursor's carbon has no sink in the model's main runs, so any that stays shuts the face, and limits the growth by assumption. A lack of deposition by the precursor alone, or a window's upper end, is therefore no sign that it's stable. In the other limit, if its carbon can also become graphite with no barrier, which may be too easy, the precursor alone first goes on depositing at 450 °C in rev-vdW-DF2. Only bare C atoms and chains become graphite, so any other fragments can jam the face, and delay that by over 100 K. Near or below the simulated amounts of O*, DFT's layers rebuild the face or react, so their saturation is unsure, and a real face may go on reacting.", "rev-vdW-DF2": {"outcomes": {"50 to 450 °C": "no growth of W, with solid W17O47 favoured", "475 to 650 °C": "self-limited growth"}, "°C": [100, 150, 200, 250, 300, 350, 400], "W in a cycle": [0, 0, 0, 0, 0, 0, 0], "W from the precursor alone, with no sink for its carbon": [0, 0, 0, 0, 0, 0, 0], "W from the precursor alone, if its residues can form solids, and its carbon graphite, with no barrier": [0, 0, 0, 0, 0, 0, 0.022], "C left in broken ligands by its first dose": [12, 12, 11, 10, 10, 9.5, 9.0], "at_400_°C_where_the_cycles_give_no_growth": {"left_on_each_nm2": {"O*": 19, "N*": 2.5, "WO((CH3)3CN)*": 1.0, "WO(N(CH3)2)*": 0.66}, "most_limiting_step": "The face is still slowly filling with C, of which the doses remove less than they bring."}}, "r²SCAN+rVV10": {"outcomes": {"50 to 125 °C": "no growth of W, with solid W17O47 favoured", "150 °C": "no growth of W, with solid WO3 favoured", "175 °C": "no growth of W, with solid W17O47 favoured", "200 °C": "no growth of W, with solid WO3 favoured", "225 to 500 °C": "no growth of W, with solid W17O47 favoured", "525 to 650 °C": "self-limited growth"}, "°C": [100, 150, 200, 250, 300, 350, 400], "W in a cycle": [0, 0, 0, 0, 0, 0, 0], "W from the precursor alone, with no sink for its carbon": [0, 0, 0, 0, 0, 0, 0], "W from the precursor alone, if its residues can form solids, and its carbon graphite, with no barrier": [0, 0, 0, 0, 0, 0, 0], "C left in broken ligands by its first dose": [11, 12, 11, 10, 10, 9.8, 9.5], "at_400_°C_where_the_cycles_give_no_growth": {"left_on_each_nm2": {"O*": 19, "N*": 5.4, "WO(N(CH3)2)*": 0.73, "WO((CH3)3CN)*": 0.1}, "most_limiting_step": "The face is still slowly filling with C, of which the doses remove less than they bring."}}, "optB88-vdW": {"outcomes": {"50 to 475 °C": "no growth of W, with solid W17O47 favoured", "500 to 650 °C": "self-limited growth"}, "°C": [100, 150, 200, 250, 300, 350, 400], "W in a cycle": [0, 0, 0, 0, 0, 0, 0], "W from the precursor alone, with no sink for its carbon": [0, 0, 0, 0, 0, 0, 0], "W from the precursor alone, if its residues can form solids, and its carbon graphite, with no barrier": [0, 0, 0, 0, 0, 0, 0.022], "C left in broken ligands by its first dose": [9.0, 12, 11, 10, 9.8, 9.5, 8.8], "at_400_°C_where_the_cycles_give_no_growth": {"left_on_each_nm2": {"O*": 19, "N*": 2.5, "WO((CH3)3CN)*": 1.2, "WO(N(CH3)2)*": 0.47}, "most_limiting_step": "The face is still slowly filling with C, of which the doses remove less than they bring."}}, "RPBE": {"outcomes": {"50 to 150 °C": "no growth of W, with solid WO3 favoured", "175 °C": "no growth of W, with solid W17O47 favoured", "200 to 275 °C": "no growth of W, with solid WO3 favoured", "300 to 500 °C": "no growth of W, with solid W17O47 favoured", "525 to 650 °C": "no growth of W"}, "°C": [100, 150, 200, 250, 300, 350, 400], "W in a cycle": [0, 0, 0, 0, 0, 0, 0], "W from the precursor alone, with no sink for its carbon": [0, 0, 0, 0, 0, 0, 0], "W from the precursor alone, if its residues can form solids, and its carbon graphite, with no barrier": [0, 0, 0, 0, 0, 0, 0], "C left in broken ligands by its first dose": [1.1, 0.96, 1.1, 2.8, 2.0, 1.3, 0.81], "at_400_°C_where_the_cycles_give_no_growth": {"left_on_each_nm2": {"O*": 14, "N*": 4.2, "WO((CH3)3CN)*": 0.082}, "most_limiting_step": "The face is still slowly filling with N, of which the doses remove less than they bring."}}, "rev-vdW-DF2, if every adsorbate crowds every other": {"50 to 150 °C": "no growth of W, with solid W17O47 favoured", "175 to 200 °C": "no growth of W, with solid C favoured", "225 to 650 °C": "no growth of W, with solid W17O47 favoured"}}, "one_simulated_cycle": {"about": "Cycle 25 of rev-vdW-DF2's simulation at 475 °C, on each nm². Only the largest amounts are given.", "doses": [{"dose": "W((CH3)3CN)2(N(CH3)2)2", "gases_given_off_less_taken_up": {"H2(g)": 4.2, "CO2(g)": 1.4, "CO(g)": 0.97, "N2(g)": 0.56, "W((CH3)3CN)2(N(CH3)2)2(g)": -0.28, "CH3C(CH2)CH3(g)": 0.0065}, "left_after_its_purge": {"O*": 13, "N*": 6.5, "C2*": 0.43, "C*": 0.066}}, {"dose": "O2", "gases_given_off_less_taken_up": {"O2(g)": -2.9, "CO2(g)": 0.93}, "left_after_its_purge": {"O*": 17, "N*": 6.5}}]}, "simulated_window_up_to_400_°C": {"rev-vdW-DF2": "none", "r²SCAN+rVV10": "none", "optB88-vdW": "none", "RPBE": "none", "agreement": "No functional has one.", "rev-vdW-DF2, if every adsorbate crowds every other": "none", "solids_within_a_cycle": "At 475 °C rev-vdW-DF2 favours solid WC after W((CH3)3CN)2(N(CH3)2)2, by 0.25 eV an atom; and W17O47 after O2, by 1.60 eV an atom. The model keeps such atoms on top, for another dose to remove, so a real film may be less pure, or that solid."}}